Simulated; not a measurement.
{"conductor": "Au (fcc)", "boundary": "Σ99 (771)[1-10] symmetric tilt boundary", "disorientation_deg": 11.5, "series": ["The resistance of grain boundaries in Au (fcc): symmetric tilt about [1-10]", "The resistance of the Σ99 (771)[1-10] symmetric tilt boundary in cubic conductors"], "method": "Landauer transmission at zero bias between two semi-infinite perfect crystals, from plane-wave PAW DFT in our DFT code, in r²SCAN, PBEsol, LAK (the meta-GGA of Lebeda, Aschebrock and Kümmel) and PBEsol+SOC (with spin–orbit coupling), all on one structure. The junction's potential comes from a slab of 131 atoms, with about 15 Å or more of each crystal, k-points that span 38 Å or more, a Gaussian smearing of 0.1 eV and no search for lower electronic states. Each crystal's potential comes from a bulk run of its own. The plane waves fade out smoothly around 420 eV in r²SCAN, 330 eV in PBEsol, 570 eV in LAK and 330 eV in PBEsol+SOC. The conductance per area, G, is averaged over the electrons' energies at 300 K, with the atoms at rest, and is summed over 2,560 inequivalent k-points in r²SCAN, which the program refined. With G₁ and G₂ the perfect crystals' ballistic conductances, the specific resistance is 1/G − (1/G₁ + 1/G₂)/2, a formula that takes the arriving electrons' directions to be randomised. 1 fΩ m² is 10⁻¹⁵ Ω m². In r²SCAN, PBEsol, LAK and PBEsol+SOC we left out the program's second self-consistent run, at 300 K and on refined k-points.", "structure_found_by": "The clean boundary is flat, ordered and at 0 K. 7,649 trials on interatomic potentials, ranked by the learned potential PET-MAD, proposed its forms. r²SCAN relaxed the best in a periodic bicrystal, whose boundaries are about 13 Å apart, and this is the lowest that ended soundly, or the simplest that ties with it. It was then set between two perfect crystals at r²SCAN's lattice, which were held at the offset of that bicrystal's grains, and r²SCAN relaxed the 25 Å between them again, in a slab with about 7 Å or more of each.", "tests": "On 15 ordered grain boundaries in 11 conductors, 25 Å of each crystal in the slab changed the resistance by at most 0.5%. Relaxing a region about 10 Å thicker around each of those boundaries changed its resistance by at most 2%. As a second code, SIESTA with TBtrans repeated 200 of our smaller ordered boundaries in PBEsol, on the same structures and by the same formula. Of those, 95 had a guest, and 183 were drawn at random. It gave no result on 2 more. Our DFT code's whole resistance differed from SIESTA's by a median 1.3%, and by at most 20%.", "lab_check": "This method missed its lab check. As a share of what measured polycrystals show for each boundary crossed, which is itself uncertain by up to twofold, the median resistance of clean coincidence boundaries was about 90% in Al, 20% in Cu and 20% in Ni. Against less certain measurements it was about 50% in Au and 80% in Mo. Aluminium's coherent twin resisted 9 times as much as in its one measurement, in each of two programs. Earlier studies by this method missed too, as real boundaries in bulk metals resisted more than the calculated ones.", "doubts": ["Some of these results are doubtful; see the notes after them."], "results": {"r²SCAN": {"specific_resistance_fOhm_m2": 0.109, "conductance_per_fOhm_m2": 0.8198, "perfect_crystal's_ballistic_conductance_per_fOhm_m2": 0.9, "percent_of_channels_reflected": 8.92, "program's_estimate_of_the_k_sum's_error_in_the_conductance_percent": 0.2}, "PBEsol": {"specific_resistance_fOhm_m2": 0.113, "conductance_per_fOhm_m2": 0.8148, "perfect_crystal's_ballistic_conductance_per_fOhm_m2": 0.897, "percent_of_channels_reflected": 9.21, "program's_estimate_of_the_k_sum's_error_in_the_conductance_percent": 0.2}, "LAK": {"specific_resistance_fOhm_m2": 0.106, "conductance_per_fOhm_m2": 0.8238, "perfect_crystal's_ballistic_conductance_per_fOhm_m2": 0.902, "percent_of_channels_reflected": 8.7, "program's_estimate_of_the_k_sum's_error_in_the_conductance_percent": 0.2}, "PBEsol+SOC": {"specific_resistance_fOhm_m2": 0.121, "conductance_per_fOhm_m2": 0.8075, "perfect_crystal's_ballistic_conductance_per_fOhm_m2": 0.895, "percent_of_channels_reflected": 9.79, "program's_estimate_of_the_k_sum's_error_in_the_conductance_percent": 0.2}}, "range_across_methods_as_percent_of_their_mean": 13.9, "resistivity_that_one_such_boundary_across_a_line_every_10_nm_would_add_uOhm_cm": {"r²SCAN": 1.09, "PBEsol": 1.13, "LAK": 1.06, "PBEsol+SOC": 1.21}, "copper_calculated_likewise": {"boundary": "Σ99 (771)[1-10] symmetric tilt boundary", "specific_resistance_fOhm_m2": {"r²SCAN": 0.082, "PBEsol": 0.081, "LAK": 0.0829}, "this_boundary's_over_that": {"r²SCAN": 1.3, "PBEsol": 1.4, "LAK": 1.3}}, "the_boundary": {"about": "In r²SCAN, for the clean boundary in the periodic bicrystal. A bond joins atoms within 3.52 Å. An atom is disturbed if its neighbours lie, as a root mean square, over a tenth of the shortest bond from their places in either grain. The grains are distorted even in their middles, so the bicrystal's two boundaries interact. ", "lattice_constants_A": [4.124, 4.124, 4.124], "energy_J_m2": 0.268, "excess_volume_A3_per_A2": 0.25, "repeat's_area_A2": 42.3, "the_boundary's_plane_is": "a mirror", "disturbed_atoms_per_nm2": 11.8, "net_bonds_missing_per_nm2": 7.1, "shortest_distances_A": {"bicrystal": {"Au–Au": 2.69}, "bulk": {"Au–Au": 2.92}}}, "its_electrons": {"method": "r²SCAN", "percent_reflected_at_0.15_eV_below_the_Fermi_level_at_it_and_0.15_eV_above": [8.4, 8.9, 9.5], "least_and_most_Bader_charge_e": {"between_the_crystals": {"Au": [-0.02, 0.01]}, "in_the_lower_crystal": {"Au": 0.0}}}, "structure": {"repeat_in_the_plane_A": [[2.9164, 0.0, 0.0], [-1.4582, 14.5091, 0.0]], "lower_crystal": {"fills_the_heights_below_A": 0.331, "vectors_A": [[-2.9164, 0.0, 0.0], [-1.4582, -14.5091, 0.0], [0.0, -4.1036, 0.4145]], "atoms_A": [["Au", 1.458, 0.0, 6.342]]}, "atoms_between_A": [["Au", 0.0, 13.925, 0.54], ["Au", 0.0, 9.828, 0.948], ["Au", 0.0, 5.716, 1.359], ["Au", 0.0, 1.602, 1.785], ["Au", 1.458, 12.03, 2.2], ["Au", 1.458, 7.935, 2.607], ["Au", 1.458, 3.787, 3.019], ["Au", -0.001, 14.211, 3.459], ["Au", -0.001, 10.149, 3.856], ["Au", -0.001, 6.015, 4.227], ["Au", -0.001, 1.856, 4.715], ["Au", 1.457, 12.334, 5.13], ["Au", 1.457, 8.264, 5.492], ["Au", 1.457, 4.046, 5.864], ["Au", 1.457, -0.027, 6.415], ["Au", -0.001, 10.478, 6.789], ["Au", -0.001, 6.324, 7.051], ["Au", -0.001, 2.085, 7.697], ["Au", 1.457, 12.627, 8.114], ["Au", 1.457, 8.589, 8.378], ["Au", 1.457, 4.32, 8.634], ["Au", 1.456, 0.209, 9.436], ["Au", -0.002, 10.795, 9.769], ["Au", -0.002, 6.596, 9.856], ["Au", -0.002, 2.213, 10.8], ["Au", 1.456, 12.955, 11.199], ["Au", 1.456, 8.782, 11.251], ["Au", 1.456, 4.531, 11.342], ["Au", 1.456, 0.532, 12.683], ["Au", -0.002, 6.69, 12.683], ["Au", -0.002, 10.912, 12.683], ["Au", 1.456, 4.531, 14.025], ["Au", 1.456, 8.782, 14.116], ["Au", 1.456, 12.955, 14.168], ["Au", -0.002, 2.213, 14.567], ["Au", -0.002, 6.596, 15.511], ["Au", -0.002, 10.795, 15.598], ["Au", 1.456, 0.209, 15.931], ["Au", 1.457, 4.32, 16.732], ["Au", 1.457, 8.589, 16.989], ["Au", 1.457, 12.627, 17.253], ["Au", -0.001, 2.085, 17.67], ["Au", -0.001, 6.324, 18.316], ["Au", -0.001, 10.478, 18.578], ["Au", 1.457, -0.027, 18.951], ["Au", 1.457, 4.046, 19.502], ["Au", 1.457, 8.264, 19.875], ["Au", 1.457, 12.334, 20.237], ["Au", -0.001, 1.856, 20.652], ["Au", -0.001, 6.015, 21.14], ["Au", -0.001, 10.149, 21.511], ["Au", -0.001, 14.211, 21.908], ["Au", 1.458, 3.787, 22.348], ["Au", 1.458, 7.935, 22.76], ["Au", 1.458, 12.03, 23.167], ["Au", 0.0, 1.602, 23.582], ["Au", 0.0, 5.716, 24.008], ["Au", 0.0, 9.828, 24.418], ["Au", 0.0, 13.925, 24.827]], "upper_crystal": {"fills_the_heights_above_A": 25.036, "vectors_A": [[2.9164, 0.0, 0.0], [1.4582, 14.5091, 0.0], [0.0, 4.1036, 0.4145]], "atoms_A": [["Au", 1.458, 0.0, 19.025]]}}, "notes_on_the_results": {"doubts": ["Few or none of the search's random starts led straight to this form, so a lower one may well exist.", "The bicrystal in which it was searched was distorted even in its grains' middles, so thicker grains may have another form."]}, "run_times": ["r²SCAN relaxation between two leads, in our DFT code (93 atoms): 27 s on one H100.", "r²SCAN transmission in our DFT code (131 atoms): 279 s on one H100.", "PBEsol transmission in our DFT code (131 atoms): 352 s on one H100.", "LAK transmission in our DFT code (131 atoms): 453 s on one H100.", "PBEsol+SOC transmission in our DFT code (131 atoms): 2,018 s on one H100."]}